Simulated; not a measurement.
{"formula": "GaAl3N4", "space_group": "Cm", "property": "electronic permittivity and Born charges", "method": {"name": "HSE06 perturbation theory, with the ions held, on the structure from r²SCAN", "program": "dft", "known_error": "In our tests of HSE06 on 19 crystals without moments, the electronic permittivity was typically 2% from the measured one, and at worst 35% too low."}, "notes": ["The indices and the reflectance, at normal incidence, hold well below the gap and above the vibrations, and the polarisability is by Clausius and Mossotti's relation. A single permittivity is a mean over directions, and the single index and the reflectance follow from the mean electronic permittivity. The principal indices are listed lowest first, and the birefringence is their spread.", "Tensors have x along a and y in the plane of a and b, and a Born tensor is that of the atom at its site's listed position, with a row for each direction of the field. An element's sites are numbered in the structure's order.", "The structure's stability wasn't tested in HSE06.", "The remaining notes are on the crystal's structure and ground state.", "The gap in r²SCAN is typically 20 to 30% too narrow, by our tests."], "values": {"electronic_permittivity": 4.38, "refractive_index": 2.09, "principal_refractive_indices": [2.079, 2.079, 2.117], "birefringence": 0.038, "reflectance_below_the_gap": 0.125, "electronic_polarisability_Å3_per_formula_unit": 10.8, "electronic_permittivity_tensor": [[4.45, 0, 0.07], [0, 4.32, 0], [0.07, 0, 4.36]], "born_charges_e": [{"site": "Ga", "mean": 2.6, "tensor": [[2.64, 0, 0.02], [0, 2.63, 0], [0.04, 0, 2.52]]}, {"site": "Al1", "mean": 2.62, "tensor": [[2.67, 0, 0.13], [0, 2.52, 0], [0.15, 0, 2.65]]}, {"site": "Al2", "mean": 2.61, "tensor": [[2.62, 0, 0.03], [0, 2.52, 0], [0.01, 0, 2.69]]}, {"site": "Al3", "mean": 2.6, "tensor": [[2.74, 0, 0.05], [0, 2.54, 0], [0.04, 0, 2.51]]}, {"site": "N1", "mean": -2.6, "tensor": [[-2.74, 0, -0.11], [0, -2.5, 0], [-0.07, 0, -2.56]]}, {"site": "N2", "mean": -2.64, "tensor": [[-2.6, 0, -0.06], [0, -2.68, 0], [-0.07, 0, -2.64]]}, {"site": "N3", "mean": -2.56, "tensor": [[-2.6, 0, -0.05], [0, -2.53, 0], [-0.09, 0, -2.56]]}, {"site": "N4", "mean": -2.62, "tensor": [[-2.73, 0, -0.01], [0, -2.51, 0], [-0.01, 0, -2.61]]}]}, "structure": {"cell": {"a": 11.437, "b": 3.125, "c": 5.41, "beta": 118.23}, "sites": [["Ga", "2a", 0, 0, 0], ["Al", "2a", 0.2479, 0, 0.5825], ["Al", "2a", 0.4992, 0, 0.4999], ["Al", "2a", 0.7503, 0, 0.0836], ["N", "2a", 0.1937, 0, 0.1936], ["N", "2a", 0.4357, 0, 0.7633], ["N", "2a", 0.6886, 0, 0.6899], ["N", "2a", 0.9389, 0, 0.2791]], "relaxed_in": "r²SCAN", "starting_structure": "an ordered model of a disordered alloy, made by putting other elements into a structure from the Materials Project or the Crystallography Open Database and relaxing it with the learned potential PET-OMat"}, "ground_state": {"method": "r²SCAN", "program": "dft", "energy_above_hull_meV_per_atom": 5, "magnetic_order": "none"}, "run_times": {"this_property": ["HSE06 single point (8 atoms, 36 k-points): 5 s on 16 vCPUs (AMD EPYC).", "HSE06 DFPT permittivity and Born charges with their ground state (8 atoms, 36 k-points): 68 s on 16 vCPUs (AMD EPYC).", "HSE06 DFPT permittivity and Born charges with their ground state (8 atoms, 135 k-points, 240-point k-mesh for the field's response in a reduced basis, 4×4×4 k-mesh for the exact exchange in that response): 17 min on 32 vCPUs (Intel Xeon).", "Together these used 9.6 vCPU-hours."]}}